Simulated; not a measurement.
{"material": "amorphous Ga₀.₅Y₀.₅O₁.₂₉N₀.₁₄ on GaN", "family": "amorphous insulators on GaN and silicon carbide", "design": {"channel": "GaN", "host": "Ga", "guest": "Y", "share": 0.5, "nitrogen": 0.1}, "what": "one periodic stack of amorphous Ga₀.₅Y₀.₅O₁.₂₉N₀.₁₄ and GaN(0001), with two interfaces", "formula": "Ga144Y24H18N128O69", "method": "Quenched from the melt with the learned potential PET-MAD, and partly relaxed in r²SCAN with the channel's inner planes held. The barriers use this stack's line-up, HSE06 edges for the channel, and dielectric-dependent PBE0 edges for the vibrating glass. The channel is two mirrored halves, whose backs are capped with hydrogen and face each other across a gap.", "check_against_measurements": {"summary": "Barriers for holes were compared with 18 photoemission values from three groups, mostly of simple oxides on GaN. A change of insulator within one group's values was 0.63 eV off, against 1.03 eV for predicting no change, but among the metal oxides alone it was hardly better than predicting no change. Barriers for electrons failed the same check (1.6 eV off, no better than no change), and oxynitrides, the interface's own dipole and the other properties are unchecked.", "properties": {"barrier for holes": {"bar": "missed, with an error in a change of 0.63 eV, where 0.5 was allowed and predicting no change gives 1.03", "least_change_taken_as_resolved": "0.65 eV"}}, "failed": {"barrier for electrons": "an error in a change of 1.63 eV, against a bar of 0.50 and 1.60 for predicting no change"}}, "known_limit": "Against 12 measured cases on GaN and SiC, ten of this method's conduction edges were within about 0.8 eV, as often high as low. MgO's was about 3 eV too low, and that of an oxide of Al and Ti 1.5 eV too high. So a change in the barrier for electrons between insulators was no better than predicting none.", "caveats": ["By our own rule, a cell is partly crystallised if its cations' strongest Bragg peak is over half a perfect crystal's. Glassy ones have 0.15 to 0.4 of it, and some lie between.", "The hybrid's gaps of these glasses can miss those of real films by about 2 eV either way. Silica's is 9.9 eV against a measured 8.9 (Afanas'ev and Stesmans, 2000), and MgO's barriers on GaN are 2.3 eV for holes and 0.1 for electrons, against a measured 1.2 and 2.8 (Supardan and colleagues, 2019)."], "against_photoemission": "This very pair wasn't compared. In the check's Ga₂O₃ on GaN, the insulator's conduction edge over the channel's valence edge is 0.38 eV below one group's measured value, and the barrier for holes is within 0.1 eV of one group's measured value. Nitrogen moves the valence edge, and this design may miss by another amount.", "quench_ps": 13.8, "partly_crystallised": false, "strongest_bragg_peak_of_the_cations": 0.245, "barriers_ev": {"electrons": 1.042, "holes": 0.561}, "r2scan_gap_at_one_k_point_ev": 1.628, "largest_force_left_ev_angstrom": 0.098, "structure_from_learned_potential": {"lattice_angstrom": [[9.567, 5.524, 0.0], [-9.567, 5.524, 0.0], [0.0, 0.0, 47.54]], "sites_fractional": [["Ga", 0.0014, 0.5083, 0.5906], ["Ga", 0.1712, 0.8379, 0.5901], ["Ga", 0.0045, 0.0053, 0.5897], ["Ga", 0.1668, 0.338, 0.5905], ["Ga", 0.3389, 0.6681, 0.5902], ["Ga", 0.3338, 0.1697, 0.5895], ["Ga", 0.5028, 0.5044, 0.5829], ["Ga", 0.6712, 0.8443, 0.5915], ["Ga", 0.5024, 0.0084, 0.5912], ["Ga", 0.6696, 0.3375, 0.5898], ["Ga", 0.8376, 0.6729, 0.5931], ["Ga", 0.8363, 0.1758, 0.5913], ["N", 0.1731, 0.6715, 0.5773], ["N", 0.3354, 0.0039, 0.5763], ["N", 0.1692, 0.1735, 0.5766], ["N", 0.3333, 0.4997, 0.5759], ["N", 0.5023, 0.8394, 0.5776], ["N", 0.5013, 0.3364, 0.5763], ["N", 0.6705, 0.674, 0.5782], ["N", 0.8384, 0.0084, 0.5772], ["N", 0.6696, 0.1705, 0.5766], ["N", 0.833, 0.507, 0.5768], ["N", 0.0024, 0.837, 0.5771], ["N", 0.0036, 0.3418, 0.5769], ["Ga", 0.1672, 0.6672, 0.5359], ["Ga", 0.3337, 0.9998, 0.5355], ["Ga", 0.1669, 0.1676, 0.5355], ["Ga", 0.3313, 0.4996, 0.5345], ["Ga", 0.5005, 0.8347, 0.5362], ["Ga", 0.5002, 0.3318, 0.5347], ["Ga", 0.67, 0.67, 0.5354], ["Ga", 0.8343, 0.0018, 0.536], ["Ga", 0.6672, 0.1665, 0.5357], ["Ga", 0.8334, 0.5013, 0.5359], ["Ga", 0.0003, 0.8336, 0.5359], ["Ga", 0.9999, 0.3343, 0.5359], ["N", 0.0, 0.5, 0.5221], ["N", 0.1667, 0.8333, 0.5221], ["N", 0.0, 0.0, 0.5221], ["N", 0.1667, 0.3333, 0.5221], ["N", 0.3333, 0.6667, 0.5221], ["N", 0.3333, 0.1667, 0.5221], ["N", 0.5, 0.5, 0.5221], ["N", 0.6667, 0.8333, 0.5221], ["N", 0.5, 0.0, 0.5221], ["N", 0.6667, 0.3333, 0.5221], ["N", 0.8333, 0.6667, 0.5221], ["N", 0.8333, 0.1667, 0.5221], ["Ga", 0.0, 0.5, 0.4809], ["Ga", 0.1667, 0.8333, 0.4809], ["Ga", 0.0, 0.0, 0.4809], ["Ga", 0.1667, 0.3333, 0.4809], ["Ga", 0.3333, 0.6667, 0.4809], ["Ga", 0.3333, 0.1667, 0.4809], ["Ga", 0.5, 0.5, 0.4809], ["Ga", 0.6667, 0.8333, 0.4809], ["Ga", 0.5, 0.0, 0.4809], ["Ga", 0.6667, 0.3333, 0.4809], ["Ga", 0.8333, 0.6667, 0.4809], ["Ga", 0.8333, 0.1667, 0.4809], ["N", 0.1667, 0.6667, 0.4675], ["N", 0.3333, 1.0, 0.4675], ["N", 0.1667, 0.1667, 0.4675], ["N", 0.3333, 0.5, 0.4675], ["N", 0.5, 0.8333, 0.4675], ["N", 0.5, 0.3333, 0.4675], ["N", 0.6667, 0.6667, 0.4675], ["N", 0.8333, 1.0, 0.4675], ["N", 0.6667, 0.1667, 0.4675], ["N", 0.8333, 0.5, 0.4675], ["N", 0.0, 0.8333, 0.4675], ["N", 1.0, 0.3333, 0.4675], ["Ga", 0.1667, 0.6667, 0.4263], ["Ga", 0.3333, 1.0, 0.4263], ["Ga", 0.1667, 0.1667, 0.4263], ["Ga", 0.3333, 0.5, 0.4263], ["Ga", 0.5, 0.8333, 0.4263], ["Ga", 0.5, 0.3333, 0.4263], ["Ga", 0.6667, 0.6667, 0.4263], ["Ga", 0.8333, 1.0, 0.4263], ["Ga", 0.6667, 0.1667, 0.4263], ["Ga", 0.8333, 0.5, 0.4263], ["Ga", 0.0, 0.8333, 0.4263], ["Ga", 1.0, 0.3333, 0.4263], ["N", 0.0, 0.5, 0.4128], ["N", 0.1667, 0.8333, 0.4128], ["N", 0.0, 0.0, 0.4128], ["N", 0.1667, 0.3333, 0.4128], ["N", 0.3333, 0.6667, 0.4128], ["N", 0.3333, 0.1667, 0.4128], ["N", 0.5, 0.5, 0.4128], ["N", 0.6667, 0.8333, 0.4128], ["N", 0.5, 0.0, 0.4128], ["N", 0.6667, 0.3333, 0.4128], ["N", 0.8333, 0.6667, 0.4128], ["N", 0.8333, 0.1667, 0.4128], ["Ga", 0.0, 0.5, 0.3717], ["Ga", 0.1667, 0.8333, 0.3717], ["Ga", 0.0, 0.0, 0.3717], ["Ga", 0.1667, 0.3333, 0.3717], ["Ga", 0.3333, 0.6667, 0.3717], ["Ga", 0.3333, 0.1667, 0.3717], ["Ga", 0.5, 0.5, 0.3717], ["Ga", 0.6667, 0.8333, 0.3717], ["Ga", 0.5, 0.0, 0.3717], ["Ga", 0.6667, 0.3333, 0.3717], ["Ga", 0.8333, 0.6667, 0.3717], ["Ga", 0.8333, 0.1667, 0.3717], ["N", 0.1667, 0.6667, 0.3582], ["N", 0.3333, 1.0, 0.3582], ["N", 0.1667, 0.1667, 0.3582], ["N", 0.3333, 0.5, 0.3582], ["N", 0.5, 0.8333, 0.3582], ["N", 0.5, 0.3333, 0.3582], ["N", 0.6667, 0.6667, 0.3582], ["N", 0.8333, 1.0, 0.3582], ["N", 0.6667, 0.1667, 0.3582], ["N", 0.8333, 0.5, 0.3582], ["N", 0.0, 0.8333, 0.3582], ["N", 1.0, 0.3333, 0.3582], ["H", 0.3333, 1.0, 0.3367], ["H", 0.1667, 0.1667, 0.3367], ["H", 0.3333, 0.5, 0.3367], ["H", 0.5, 0.8333, 0.3367], ["H", 0.6667, 0.6667, 0.3367], ["H", 0.6667, 0.1667, 0.3367], ["H", 0.8333, 0.5, 0.3367], ["H", 0.0, 0.8333, 0.3367], ["H", 1.0, 0.3333, 0.3367], ["Ga", 0.0027, 0.4978, 0.9994], ["Ga", 0.1654, 0.8301, 0.0], ["Ga", 0.0029, 0.9982, 0.9997], ["Ga", 0.1669, 0.3319, 0.0009], ["Ga", 0.3317, 0.667, 0.001], ["Ga", 0.3309, 0.1592, 0.9987], ["Ga", 0.4966, 0.4945, 0.0002], ["Ga", 0.67, 0.8272, 0.9993], ["Ga", 0.5029, 0.9936, 0.9998], ["Ga", 0.6654, 0.3264, 0.999], ["Ga", 0.8355, 0.6616, 0.9977], ["Ga", 0.8391, 0.1663, 0.999], ["N", 0.1658, 0.6656, 0.0142], ["N", 0.3358, 0.9948, 0.013], ["N", 0.1681, 0.1647, 0.0136], ["N", 0.3342, 0.5004, 0.0136], ["N", 0.5045, 0.8289, 0.0135], ["N", 0.4996, 0.3287, 0.0125], ["N", 0.668, 0.6606, 0.0124], ["N", 0.8337, 0.9966, 0.0125], ["N", 0.6684, 0.1618, 0.0123], ["N", 0.8312, 0.4948, 0.0127], ["N", 0.9984, 0.8288, 0.0128], ["N", 0.0004, 0.3313, 0.014], ["Ga", 0.1661, 0.6665, 0.0548], ["Ga", 0.3337, 0.9994, 0.0542], ["Ga", 0.1671, 0.1664, 0.0545], ["Ga", 0.3335, 0.5001, 0.0547], ["Ga", 0.5009, 0.8329, 0.0546], ["Ga", 0.5001, 0.3324, 0.054], ["Ga", 0.6674, 0.666, 0.0541], ["Ga", 0.8335, 0.9998, 0.0541], ["Ga", 0.6672, 0.1663, 0.0541], ["Ga", 0.8331, 0.4996, 0.0539], ["Ga", 0.9996, 0.8324, 0.0542], ["Ga", 0.9999, 0.3333, 0.0546], ["N", 0.0, 0.5, 0.0681], ["N", 0.1667, 0.8333, 0.0681], ["N", 0.0, 0.0, 0.0681], ["N", 0.1667, 0.3333, 0.0681], ["N", 0.3333, 0.6667, 0.0681], ["N", 0.3333, 0.1667, 0.0681], ["N", 0.5, 0.5, 0.0681], ["N", 0.6667, 0.8333, 0.0681], ["N", 0.5, 0.0, 0.0681], ["N", 0.6667, 0.3333, 0.0681], ["N", 0.8333, 0.6667, 0.0681], ["N", 0.8333, 0.1667, 0.0681], ["Ga", 0.0, 0.5, 0.1093], ["Ga", 0.1667, 0.8333, 0.1093], ["Ga", 0.0, 0.0, 0.1093], ["Ga", 0.1667, 0.3333, 0.1093], ["Ga", 0.3333, 0.6667, 0.1093], ["Ga", 0.3333, 0.1667, 0.1093], ["Ga", 0.5, 0.5, 0.1093], ["Ga", 0.6667, 0.8333, 0.1093], ["Ga", 0.5, 0.0, 0.1093], ["Ga", 0.6667, 0.3333, 0.1093], ["Ga", 0.8333, 0.6667, 0.1093], ["Ga", 0.8333, 0.1667, 0.1093], ["N", 0.1667, 0.6667, 0.1227], ["N", 0.3333, 1.0, 0.1227], ["N", 0.1667, 0.1667, 0.1227], ["N", 0.3333, 0.5, 0.1227], ["N", 0.5, 0.8333, 0.1227], ["N", 0.5, 0.3333, 0.1227], ["N", 0.6667, 0.6667, 0.1227], ["N", 0.8333, 1.0, 0.1227], ["N", 0.6667, 0.1667, 0.1227], ["N", 0.8333, 0.5, 0.1227], ["N", 0.0, 0.8333, 0.1227], ["N", 1.0, 0.3333, 0.1227], ["Ga", 0.1667, 0.6667, 0.1639], ["Ga", 0.3333, 1.0, 0.1639], ["Ga", 0.1667, 0.1667, 0.1639], ["Ga", 0.3333, 0.5, 0.1639], ["Ga", 0.5, 0.8333, 0.1639], ["Ga", 0.5, 0.3333, 0.1639], ["Ga", 0.6667, 0.6667, 0.1639], ["Ga", 0.8333, 1.0, 0.1639], ["Ga", 0.6667, 0.1667, 0.1639], ["Ga", 0.8333, 0.5, 0.1639], ["Ga", 0.0, 0.8333, 0.1639], ["Ga", 1.0, 0.3333, 0.1639], ["N", 0.0, 0.5, 0.1774], ["N", 0.1667, 0.8333, 0.1774], ["N", 0.0, 0.0, 0.1774], ["N", 0.1667, 0.3333, 0.1774], ["N", 0.3333, 0.6667, 0.1774], ["N", 0.3333, 0.1667, 0.1774], ["N", 0.5, 0.5, 0.1774], ["N", 0.6667, 0.8333, 0.1774], ["N", 0.5, 0.0, 0.1774], ["N", 0.6667, 0.3333, 0.1774], ["N", 0.8333, 0.6667, 0.1774], ["N", 0.8333, 0.1667, 0.1774], ["Ga", 0.0, 0.5, 0.2185], ["Ga", 0.1667, 0.8333, 0.2185], ["Ga", 0.0, 0.0, 0.2185], ["Ga", 0.1667, 0.3333, 0.2185], ["Ga", 0.3333, 0.6667, 0.2185], ["Ga", 0.3333, 0.1667, 0.2185], ["Ga", 0.5, 0.5, 0.2185], ["Ga", 0.6667, 0.8333, 0.2185], ["Ga", 0.5, 0.0, 0.2185], ["Ga", 0.6667, 0.3333, 0.2185], ["Ga", 0.8333, 0.6667, 0.2185], ["Ga", 0.8333, 0.1667, 0.2185], ["N", 0.1667, 0.6667, 0.232], ["N", 0.3333, 1.0, 0.232], ["N", 0.1667, 0.1667, 0.232], ["N", 0.3333, 0.5, 0.232], ["N", 0.5, 0.8333, 0.232], ["N", 0.5, 0.3333, 0.232], ["N", 0.6667, 0.6667, 0.232], ["N", 0.8333, 1.0, 0.232], ["N", 0.6667, 0.1667, 0.232], ["N", 0.8333, 0.5, 0.232], ["N", 0.0, 0.8333, 0.232], ["N", 1.0, 0.3333, 0.232], ["H", 0.3333, 1.0, 0.2534], ["H", 0.1667, 0.1667, 0.2534], ["H", 0.3333, 0.5, 0.2534], ["H", 0.5, 0.8333, 0.2534], ["H", 0.6667, 0.6667, 0.2534], ["H", 0.6667, 0.1667, 0.2534], ["H", 0.8333, 0.5, 0.2534], ["H", 0.0, 0.8333, 0.2534], ["H", 1.0, 0.3333, 0.2534], ["O", 0.9894, 0.5361, 0.628], ["O", 0.9549, 0.8007, 0.7372], ["N", 0.1371, 0.6466, 0.7627], ["O", 0.7911, 0.1541, 0.8387], ["O", 0.9718, 0.5892, 0.68], ["Y", 0.4419, 0.5929, 0.7099], ["Y", 0.9206, 0.3387, 0.8127], ["Ga", 0.195, 0.7669, 0.7966], ["O", 0.0665, 0.8215, 0.807], ["O", 0.6189, 0.7781, 0.6835], ["O", 0.9631, 0.9891, 0.9055], ["O", 0.3201, 0.683, 0.9621], ["Ga", 0.2911, 0.5761, 0.8199], ["Y", 0.4509, 0.2953, 0.9313], ["N", 0.6996, 0.66, 0.7795], ["O", 0.4708, 0.3678, 0.8559], ["O", 0.5382, 0.9338, 0.8624], ["Ga", 0.5086, 0.1795, 0.6485], ["O", 0.6347, 0.9073, 0.7885], ["O", 0.461, 0.1532, 0.7325], ["O", 0.3469, 0.0843, 0.6749], ["O", 0.7209, 0.1869, 0.7847], ["Y", 0.828, 0.8609, 0.6607], ["O", 0.0013, 0.5046, 0.9615], ["Y", 0.3726, 0.262, 0.7043], ["O", 0.5211, 0.3756, 0.7915], ["N", 0.8311, 0.6518, 0.956], ["O", 0.6731, 0.3164, 0.9586], ["Y", 0.5029, 0.8452, 0.6546], ["O", 0.2821, 0.32, 0.912], ["Ga", 0.4011, 0.9991, 0.7042], ["Y", 0.3692, 0.724, 0.8779], ["Ga", 0.3001, 0.8047, 0.748], ["O", 0.197, 0.4171, 0.7262], ["Ga", 0.1025, 0.9162, 0.7134], ["O", 0.384, 0.4295, 0.6755], ["O", 0.9141, 0.5255, 0.806], ["Ga", 0.6246, 0.9073, 0.7161], ["Y", 0.3095, 0.5176, 0.9358], ["O", 0.0446, 0.8836, 0.674], ["Y", 0.6871, 0.4191, 0.8789], ["O", 0.0037, 0.247, 0.8884], ["Ga", 0.0088, 0.6982, 0.6488], ["O", 0.0117, 0.9995, 0.9611], ["Y", 0.5716, 0.5388, 0.8238], ["O", 0.6237, 0.2806, 0.681], ["Ga", 0.6571, 0.6274, 0.9434], ["O", 0.937, 0.4592, 0.8583], ["O", 0.4399, 0.7609, 0.7392], ["Y", 0.2205, 0.3636, 0.7721], ["Ga", 0.6106, 0.4827, 0.7602], ["O", 0.4618, 0.4366, 0.7357], ["Y", 0.0022, 0.2035, 0.7188], ["O", 0.908, 0.9873, 0.7756], ["Ga", 0.992, 0.4122, 0.8913], ["Y", 0.6952, 0.2391, 0.7225], ["O", 0.9345, 0.0879, 0.6775], ["Ga", 0.0007, 0.1781, 0.6444], ["O", 0.5034, 0.9624, 0.9603], ["O", 0.3374, 0.1609, 0.628], ["O", 0.6724, 0.8023, 0.9588], ["O", 0.451, 0.1179, 0.825], ["Ga", 0.5583, 0.7378, 0.7713], ["Y", 0.0094, 0.8441, 0.9328], ["O", 0.0272, 0.0314, 0.6291], ["O", 0.1628, 0.3435, 0.6313], ["Y", 0.1099, 0.5639, 0.7101], ["Ga", 0.8476, 0.4921, 0.9453], ["N", 0.2318, 0.8483, 0.7153], ["Ga", 0.1895, 0.0074, 0.6484], ["O", 0.6284, 0.5072, 0.9128], ["O", 0.4038, 0.5854, 0.7896], ["O", 0.6874, 0.8717, 0.6294], ["O", 0.3571, 0.9204, 0.7809], ["O", 0.9899, 0.2562, 0.7692], ["Ga", 0.3231, 0.8402, 0.9465], ["O", 0.1687, 0.8372, 0.96], ["O", 0.3777, 0.6452, 0.6271], ["Y", 0.039, 0.1732, 0.9351], ["O", 0.5015, 0.0197, 0.6302], ["Ga", 0.3845, 0.1729, 0.8545], ["O", 0.7415, 0.4409, 0.7445], ["O", 0.9081, 0.948, 0.8468], ["O", 0.8562, 0.1703, 0.9597], ["O", 0.6568, 0.3259, 0.6278], ["Y", 0.5854, 0.0273, 0.8186], ["Ga", 0.0472, 0.9669, 0.8731], ["Y", 0.8168, 0.0476, 0.8736], ["O", 0.8661, 0.2126, 0.6298], ["O", 0.166, 0.8447, 0.6296], ["O", 0.4021, 0.5766, 0.8494], ["O", 0.153, 0.3917, 0.8181], ["Ga", 0.8236, 0.8199, 0.7573], ["O", 0.1916, 0.5229, 0.8955], ["Ga", 0.7531, 0.2176, 0.9361], ["O", 0.7519, 0.5856, 0.849], ["Y", 0.4101, 0.1552, 0.7804], ["Y", 0.2419, 0.344, 0.8685], ["N", 0.6783, 0.0519, 0.9135], ["Y", 0.9709, 0.6624, 0.8443], ["Y", 0.0567, 0.0161, 0.8105], ["O", 0.3347, 0.1512, 0.9609], ["O", 0.1563, 0.1088, 0.7159], ["O", 0.8548, 0.7058, 0.6318], ["Ga", 0.518, 0.0278, 0.894], ["O", 0.1714, 0.346, 0.9626], ["N", 0.1948, 0.1192, 0.854], ["Y", 0.8368, 0.376, 0.6587], ["O", 0.0378, 0.8019, 0.8847], ["O", 0.6689, 0.7865, 0.7357], ["Ga", 0.2955, 0.4979, 0.653], ["O", 0.9189, 0.3403, 0.7014], ["Y", 0.9179, 0.6156, 0.7672], ["Ga", 0.803, 0.0814, 0.7723], ["O", 0.2892, 0.6187, 0.6804], ["O", 0.4925, 0.722, 0.9142], ["O", 0.2421, 0.7078, 0.8299], ["N", 0.5591, 0.9977, 0.6928], ["O", 0.4951, 0.1828, 0.889], ["O", 0.3492, 0.8768, 0.9082], ["N", 0.8325, 0.383, 0.9124], ["Ga", 0.5974, 0.8859, 0.9363], ["O", 0.2259, 0.1729, 0.7834], ["O", 0.4873, 0.4936, 0.9598], ["O", 0.7725, 0.0761, 0.7329]]}, "structure_after_r2scan": {"lattice_angstrom": [[9.567, 5.524, 0.0], [-9.567, 5.524, 0.0], [0.0, 0.0, 47.54]], "sites_fractional": [["Ga", 0.0003, 0.5071, 0.5911], ["Ga", 0.1703, 0.8371, 0.5905], ["Ga", 0.0034, 0.0043, 0.5899], ["Ga", 0.1653, 0.3368, 0.5909], ["Ga", 0.3375, 0.6671, 0.5907], ["Ga", 0.3326, 0.169, 0.5899], ["Ga", 0.5021, 0.5039, 0.5837], ["Ga", 0.6704, 0.8438, 0.5916], ["Ga", 0.5012, 0.0078, 0.5916], ["Ga", 0.6686, 0.3371, 0.5903], ["Ga", 0.8367, 0.672, 0.5931], ["Ga", 0.835, 0.1752, 0.5914], ["N", 0.1721, 0.6708, 0.5775], ["N", 0.3344, 0.0033, 0.5765], ["N", 0.1682, 0.1729, 0.5767], ["N", 0.3324, 0.499, 0.5762], ["N", 0.5012, 0.8385, 0.5778], ["N", 0.5002, 0.3357, 0.5764], ["N", 0.6698, 0.6736, 0.5781], ["N", 0.8379, 0.0081, 0.5772], ["N", 0.6684, 0.17, 0.5767], ["N", 0.8323, 0.5061, 0.5769], ["N", 0.0018, 0.8365, 0.5771], ["N", 0.0028, 0.3412, 0.577], ["Ga", 0.1672, 0.6672, 0.5362], ["Ga", 0.3336, 0.9997, 0.5357], ["Ga", 0.1667, 0.1676, 0.5357], ["Ga", 0.3311, 0.4994, 0.5348], ["Ga", 0.5002, 0.8347, 0.5364], ["Ga", 0.5001, 0.3319, 0.535], ["Ga", 0.6698, 0.6698, 0.5356], ["Ga", 0.8343, 0.0019, 0.5361], ["Ga", 0.667, 0.1664, 0.5359], ["Ga", 0.8333, 0.5011, 0.5361], ["Ga", 0.0003, 0.8336, 0.5361], ["Ga", 0.9999, 0.3343, 0.536], ["N", 0.0, 0.5, 0.5221], ["N", 0.1667, 0.8333, 0.5221], ["N", 0.0, 0.0, 0.5221], ["N", 0.1667, 0.3333, 0.5221], ["N", 0.3333, 0.6667, 0.5221], ["N", 0.3333, 0.1667, 0.5221], ["N", 0.5, 0.5, 0.5221], ["N", 0.6667, 0.8333, 0.5221], ["N", 0.5, 0.0, 0.5221], ["N", 0.6667, 0.3333, 0.5221], ["N", 0.8333, 0.6667, 0.5221], ["N", 0.8333, 0.1667, 0.5221], ["Ga", 0.0, 0.5, 0.4809], ["Ga", 0.1667, 0.8333, 0.4809], ["Ga", 0.0, 0.0, 0.4809], ["Ga", 0.1667, 0.3333, 0.4809], ["Ga", 0.3333, 0.6667, 0.4809], ["Ga", 0.3333, 0.1667, 0.4809], ["Ga", 0.5, 0.5, 0.4809], ["Ga", 0.6667, 0.8333, 0.4809], ["Ga", 0.5, 0.0, 0.4809], ["Ga", 0.6667, 0.3333, 0.4809], ["Ga", 0.8333, 0.6667, 0.4809], ["Ga", 0.8333, 0.1667, 0.4809], ["N", 0.1667, 0.6667, 0.4675], ["N", 0.3333, 1.0, 0.4675], ["N", 0.1667, 0.1667, 0.4675], ["N", 0.3333, 0.5, 0.4675], ["N", 0.5, 0.8333, 0.4675], ["N", 0.5, 0.3333, 0.4675], ["N", 0.6667, 0.6667, 0.4675], ["N", 0.8333, 1.0, 0.4675], ["N", 0.6667, 0.1667, 0.4675], ["N", 0.8333, 0.5, 0.4675], ["N", 0.0, 0.8333, 0.4675], ["N", 1.0, 0.3333, 0.4675], ["Ga", 0.1667, 0.6667, 0.4263], ["Ga", 0.3333, 1.0, 0.4263], ["Ga", 0.1667, 0.1667, 0.4263], ["Ga", 0.3333, 0.5, 0.4263], ["Ga", 0.5, 0.8333, 0.4263], ["Ga", 0.5, 0.3333, 0.4263], ["Ga", 0.6667, 0.6667, 0.4263], ["Ga", 0.8333, 1.0, 0.4263], ["Ga", 0.6667, 0.1667, 0.4263], ["Ga", 0.8333, 0.5, 0.4263], ["Ga", 0.0, 0.8333, 0.4263], ["Ga", 1.0, 0.3333, 0.4263], ["N", 0.0, 0.5, 0.4128], ["N", 0.1667, 0.8333, 0.4128], ["N", 0.0, 0.0, 0.4128], ["N", 0.1667, 0.3333, 0.4128], ["N", 0.3333, 0.6667, 0.4128], ["N", 0.3333, 0.1667, 0.4128], ["N", 0.5, 0.5, 0.4128], ["N", 0.6667, 0.8333, 0.4128], ["N", 0.5, 0.0, 0.4128], ["N", 0.6667, 0.3333, 0.4128], ["N", 0.8333, 0.6667, 0.4128], ["N", 0.8333, 0.1667, 0.4128], ["Ga", 0.0, 0.5, 0.3717], ["Ga", 0.1667, 0.8333, 0.3717], ["Ga", 0.0, 0.0, 0.3717], ["Ga", 0.1667, 0.3333, 0.3717], ["Ga", 0.3333, 0.6667, 0.3717], ["Ga", 0.3333, 0.1667, 0.3717], ["Ga", 0.5, 0.5, 0.3717], ["Ga", 0.6667, 0.8333, 0.3717], ["Ga", 0.5, 0.0, 0.3717], ["Ga", 0.6667, 0.3333, 0.3717], ["Ga", 0.8333, 0.6667, 0.3717], ["Ga", 0.8333, 0.1667, 0.3717], ["N", 0.1667, 0.6667, 0.3582], ["N", 0.3333, 1.0, 0.3582], ["N", 0.1667, 0.1667, 0.3582], ["N", 0.3333, 0.5, 0.3582], ["N", 0.5, 0.8333, 0.3582], ["N", 0.5, 0.3333, 0.3582], ["N", 0.6667, 0.6667, 0.3582], ["N", 0.8333, 1.0, 0.3582], ["N", 0.6667, 0.1667, 0.3582], ["N", 0.8333, 0.5, 0.3582], ["N", 0.0, 0.8333, 0.3582], ["N", 1.0, 0.3333, 0.3582], ["H", 0.3333, 1.0, 0.3367], ["H", 0.1667, 0.1667, 0.3367], ["H", 0.3333, 0.5, 0.3367], ["H", 0.5, 0.8333, 0.3367], ["H", 0.6667, 0.6667, 0.3367], ["H", 0.6667, 0.1667, 0.3367], ["H", 0.8333, 0.5, 0.3367], ["H", 0.0, 0.8333, 0.3367], ["H", 1.0, 0.3333, 0.3367], ["Ga", 0.0005, 0.4975, 0.9996], ["Ga", 0.1634, 0.8296, 0.0002], ["Ga", 0.0011, 0.9976, 0.9994], ["Ga", 0.1645, 0.3312, 0.0007], ["Ga", 0.3298, 0.6662, 0.0011], ["Ga", 0.3297, 0.1595, 0.9989], ["Ga", 0.4946, 0.4938, 0.0001], ["Ga", 0.6675, 0.8265, 0.999], ["Ga", 0.5007, 0.9928, 0.9999], ["Ga", 0.6635, 0.3256, 0.9993], ["Ga", 0.8331, 0.6606, 0.9978], ["Ga", 0.8368, 0.1657, 0.999], ["N", 0.1642, 0.6652, 0.0143], ["N", 0.3342, 0.9947, 0.0131], ["N", 0.1662, 0.1641, 0.0136], ["N", 0.3323, 0.4996, 0.0135], ["N", 0.5028, 0.8283, 0.0135], ["N", 0.4983, 0.3288, 0.0127], ["N", 0.666, 0.6604, 0.0124], ["N", 0.8319, 0.9957, 0.0124], ["N", 0.6665, 0.1609, 0.0125], ["N", 0.8294, 0.4943, 0.013], ["N", 0.9967, 0.8285, 0.0129], ["N", 0.9985, 0.3308, 0.014], ["Ga", 0.1659, 0.6665, 0.0548], ["Ga", 0.3335, 0.9994, 0.0542], ["Ga", 0.1667, 0.1664, 0.0543], ["Ga", 0.3332, 0.5, 0.0546], ["Ga", 0.5008, 0.8328, 0.0545], ["Ga", 0.4999, 0.3326, 0.054], ["Ga", 0.6671, 0.666, 0.0539], ["Ga", 0.8332, 0.9996, 0.0539], ["Ga", 0.667, 0.1661, 0.0541], ["Ga", 0.8328, 0.4996, 0.0539], ["Ga", 0.9993, 0.8325, 0.0541], ["Ga", 0.9997, 0.3333, 0.0545], ["N", 0.0, 0.5, 0.0681], ["N", 0.1667, 0.8333, 0.0681], ["N", 0.0, 0.0, 0.0681], ["N", 0.1667, 0.3333, 0.0681], ["N", 0.3333, 0.6667, 0.0681], ["N", 0.3333, 0.1667, 0.0681], ["N", 0.5, 0.5, 0.0681], ["N", 0.6667, 0.8333, 0.0681], ["N", 0.5, 0.0, 0.0681], ["N", 0.6667, 0.3333, 0.0681], ["N", 0.8333, 0.6667, 0.0681], ["N", 0.8333, 0.1667, 0.0681], ["Ga", 0.0, 0.5, 0.1093], ["Ga", 0.1667, 0.8333, 0.1093], ["Ga", 0.0, 0.0, 0.1093], ["Ga", 0.1667, 0.3333, 0.1093], ["Ga", 0.3333, 0.6667, 0.1093], ["Ga", 0.3333, 0.1667, 0.1093], ["Ga", 0.5, 0.5, 0.1093], ["Ga", 0.6667, 0.8333, 0.1093], ["Ga", 0.5, 0.0, 0.1093], ["Ga", 0.6667, 0.3333, 0.1093], ["Ga", 0.8333, 0.6667, 0.1093], ["Ga", 0.8333, 0.1667, 0.1093], ["N", 0.1667, 0.6667, 0.1227], ["N", 0.3333, 1.0, 0.1227], ["N", 0.1667, 0.1667, 0.1227], ["N", 0.3333, 0.5, 0.1227], ["N", 0.5, 0.8333, 0.1227], ["N", 0.5, 0.3333, 0.1227], ["N", 0.6667, 0.6667, 0.1227], ["N", 0.8333, 1.0, 0.1227], ["N", 0.6667, 0.1667, 0.1227], ["N", 0.8333, 0.5, 0.1227], ["N", 0.0, 0.8333, 0.1227], ["N", 1.0, 0.3333, 0.1227], ["Ga", 0.1667, 0.6667, 0.1639], ["Ga", 0.3333, 1.0, 0.1639], ["Ga", 0.1667, 0.1667, 0.1639], ["Ga", 0.3333, 0.5, 0.1639], ["Ga", 0.5, 0.8333, 0.1639], ["Ga", 0.5, 0.3333, 0.1639], ["Ga", 0.6667, 0.6667, 0.1639], ["Ga", 0.8333, 1.0, 0.1639], ["Ga", 0.6667, 0.1667, 0.1639], ["Ga", 0.8333, 0.5, 0.1639], ["Ga", 0.0, 0.8333, 0.1639], ["Ga", 1.0, 0.3333, 0.1639], ["N", 0.0, 0.5, 0.1774], ["N", 0.1667, 0.8333, 0.1774], ["N", 0.0, 0.0, 0.1774], ["N", 0.1667, 0.3333, 0.1774], ["N", 0.3333, 0.6667, 0.1774], ["N", 0.3333, 0.1667, 0.1774], ["N", 0.5, 0.5, 0.1774], ["N", 0.6667, 0.8333, 0.1774], ["N", 0.5, 0.0, 0.1774], ["N", 0.6667, 0.3333, 0.1774], ["N", 0.8333, 0.6667, 0.1774], ["N", 0.8333, 0.1667, 0.1774], ["Ga", 0.0, 0.5, 0.2185], ["Ga", 0.1667, 0.8333, 0.2185], ["Ga", 0.0, 0.0, 0.2185], ["Ga", 0.1667, 0.3333, 0.2185], ["Ga", 0.3333, 0.6667, 0.2185], ["Ga", 0.3333, 0.1667, 0.2185], ["Ga", 0.5, 0.5, 0.2185], ["Ga", 0.6667, 0.8333, 0.2185], ["Ga", 0.5, 0.0, 0.2185], ["Ga", 0.6667, 0.3333, 0.2185], ["Ga", 0.8333, 0.6667, 0.2185], ["Ga", 0.8333, 0.1667, 0.2185], ["N", 0.1667, 0.6667, 0.232], ["N", 0.3333, 1.0, 0.232], ["N", 0.1667, 0.1667, 0.232], ["N", 0.3333, 0.5, 0.232], ["N", 0.5, 0.8333, 0.232], ["N", 0.5, 0.3333, 0.232], ["N", 0.6667, 0.6667, 0.232], ["N", 0.8333, 1.0, 0.232], ["N", 0.6667, 0.1667, 0.232], ["N", 0.8333, 0.5, 0.232], ["N", 0.0, 0.8333, 0.232], ["N", 1.0, 0.3333, 0.232], ["H", 0.3333, 1.0, 0.2534], ["H", 0.1667, 0.1667, 0.2534], ["H", 0.3333, 0.5, 0.2534], ["H", 0.5, 0.8333, 0.2534], ["H", 0.6667, 0.6667, 0.2534], ["H", 0.6667, 0.1667, 0.2534], ["H", 0.8333, 0.5, 0.2534], ["H", 0.0, 0.8333, 0.2534], ["H", 1.0, 0.3333, 0.2534], ["O", 0.9871, 0.5322, 0.6284], ["O", 0.9439, 0.7926, 0.7376], ["N", 0.1274, 0.6398, 0.7637], ["O", 0.7782, 0.1451, 0.8386], ["O", 0.9649, 0.5838, 0.6802], ["Y", 0.4335, 0.5863, 0.7102], ["Y", 0.9058, 0.3294, 0.8125], ["Ga", 0.1852, 0.7617, 0.797], ["O", 0.0537, 0.8134, 0.8069], ["O", 0.6128, 0.7726, 0.6834], ["O", 0.9552, 0.9835, 0.9056], ["O", 0.3155, 0.68, 0.9624], ["Ga", 0.2779, 0.5686, 0.8204], ["Y", 0.4433, 0.2925, 0.9306], ["N", 0.6869, 0.6521, 0.7798], ["O", 0.4587, 0.3612, 0.856], ["O", 0.5243, 0.9268, 0.8624], ["Ga", 0.5032, 0.1766, 0.6489], ["O", 0.6203, 0.8966, 0.7887], ["O", 0.4502, 0.148, 0.7325], ["O", 0.3393, 0.0808, 0.6753], ["O", 0.7063, 0.1761, 0.7847], ["Y", 0.8217, 0.8547, 0.6608], ["O", 0.996, 0.5031, 0.9619], ["Y", 0.3576, 0.2545, 0.7052], ["O", 0.5114, 0.3682, 0.7921], ["N", 0.8261, 0.6487, 0.9564], ["O", 0.6689, 0.314, 0.9593], ["Y", 0.5001, 0.8436, 0.6549], ["O", 0.2728, 0.316, 0.9121], ["Ga", 0.3899, 0.9927, 0.7044], ["Y", 0.3544, 0.7191, 0.8778], ["Ga", 0.2898, 0.7964, 0.7485], ["O", 0.1853, 0.4067, 0.7268], ["Ga", 0.0913, 0.9075, 0.7138], ["O", 0.3746, 0.4233, 0.6759], ["O", 0.8973, 0.5152, 0.8061], ["Ga", 0.6146, 0.8991, 0.7162], ["Y", 0.3037, 0.5148, 0.9355], ["O", 0.0381, 0.8777, 0.6741], ["Y", 0.6792, 0.4124, 0.8789], ["O", 0.9932, 0.2415, 0.8883], ["Ga", 0.0045, 0.6938, 0.6491], ["O", 0.0073, 0.9974, 0.9609], ["Y", 0.5585, 0.531, 0.8242], ["O", 0.6193, 0.2735, 0.681], ["Ga", 0.6528, 0.6239, 0.9434], ["O", 0.9217, 0.4516, 0.8586], ["O", 0.4262, 0.7486, 0.7395], ["Y", 0.2075, 0.3564, 0.7728], ["Ga", 0.5998, 0.4748, 0.7607], ["O", 0.4517, 0.4304, 0.7361], ["Y", 0.9908, 0.1955, 0.7194], ["O", 0.8941, 0.9779, 0.7759], ["Ga", 0.9819, 0.407, 0.8912], ["Y", 0.6841, 0.2318, 0.723], ["O", 0.9267, 0.0826, 0.6774], ["Ga", 0.9947, 0.1725, 0.6444], ["O", 0.4982, 0.9589, 0.9607], ["O", 0.3328, 0.1578, 0.6282], ["O", 0.664, 0.7978, 0.9588], ["O", 0.4398, 0.1112, 0.8251], ["Ga", 0.546, 0.7269, 0.7715], ["Y", 0.0045, 0.8405, 0.9327], ["O", 0.0234, 0.0279, 0.6293], ["O", 0.1574, 0.3392, 0.6315], ["Y", 0.1012, 0.5566, 0.7108], ["Ga", 0.8414, 0.488, 0.9455], ["N", 0.2216, 0.8422, 0.716], ["Ga", 0.1847, 0.0033, 0.6487], ["O", 0.622, 0.5033, 0.9129], ["O", 0.3915, 0.576, 0.7904], ["O", 0.6844, 0.8685, 0.6295], ["O", 0.3475, 0.9142, 0.7812], ["O", 0.9771, 0.2466, 0.7698], ["Ga", 0.3177, 0.8371, 0.9468], ["O", 0.1641, 0.8354, 0.9606], ["O", 0.3716, 0.6432, 0.6278], ["Y", 0.0326, 0.1706, 0.9346], ["O", 0.4974, 0.0174, 0.6305], ["Ga", 0.3737, 0.1669, 0.8545], ["O", 0.7306, 0.4322, 0.7451], ["O", 0.8976, 0.9398, 0.8468], ["O", 0.8516, 0.1681, 0.9599], ["O", 0.6523, 0.324, 0.6282], ["Y", 0.5708, 0.0174, 0.8186], ["Ga", 0.0363, 0.9587, 0.873], ["Y", 0.808, 0.0418, 0.8733], ["O", 0.8611, 0.2086, 0.6299], ["O", 0.1623, 0.8414, 0.6298], ["O", 0.3883, 0.5696, 0.85], ["O", 0.1389, 0.384, 0.8188], ["Ga", 0.8114, 0.8108, 0.7575], ["O", 0.1805, 0.5187, 0.8961], ["Ga", 0.7456, 0.2125, 0.9362], ["O", 0.7386, 0.5772, 0.8492], ["Y", 0.3995, 0.1491, 0.7807], ["Y", 0.2305, 0.3376, 0.8684], ["N", 0.6703, 0.0473, 0.9135], ["Y", 0.9574, 0.6547, 0.8441], ["Y", 0.0441, 0.0086, 0.8104], ["O", 0.3339, 0.153, 0.9613], ["O", 0.1432, 0.0997, 0.7166], ["O", 0.8511, 0.7017, 0.6318], ["Ga", 0.5097, 0.0231, 0.894], ["O", 0.1659, 0.3428, 0.9625], ["N", 0.1842, 0.1123, 0.8546], ["Y", 0.8315, 0.371, 0.6593], ["O", 0.0251, 0.7924, 0.8846], ["O", 0.658, 0.7786, 0.7358], ["Ga", 0.2885, 0.494, 0.6533], ["O", 0.9099, 0.3345, 0.7021], ["Y", 0.9073, 0.6083, 0.7676], ["Ga", 0.7886, 0.0707, 0.7725], ["O", 0.2784, 0.6097, 0.6812], ["O", 0.4811, 0.719, 0.914], ["O", 0.2291, 0.7003, 0.8305], ["N", 0.5459, 0.9874, 0.6936], ["O", 0.4872, 0.1782, 0.8889], ["O", 0.3399, 0.8744, 0.9086], ["N", 0.8246, 0.3782, 0.9129], ["Ga", 0.5898, 0.8811, 0.936], ["O", 0.2153, 0.1674, 0.7841], ["O", 0.4825, 0.4915, 0.96], ["O", 0.7611, 0.0681, 0.7331]]}, "definitions": "The barrier for holes is the channel's valence edge less the insulator's, and that for electrons is the insulator's conduction edge less the channel's. By our own rule, the glass's valence edge passes over one filled level for every 20 anions, which in oxides usually puts it 0.2 to 0.7 eV under the highest, and with nitrogen can put it further. Its conduction edge passes over up to as many empty levels that are spread over fewer than ten atoms.", "run_times": ["r²SCAN and HSE06 on the channel's crystal (4 atoms): 11 s on 16 vCPUs (Intel Xeon).", "melt, quench and vibrations of the glass with PET-MAD, 6 runs (112 atoms): 2,056 to 2,208 s each on 4 vCPUs (AMD EPYC).", "r²SCAN relaxation of the glass in the DFT code, 6 runs (112 atoms): 217 to 766 s each on 16 vCPUs (Intel Xeon).", "levels of the glass in the DFT code, once with HSE06 and twice with dielectric-dependent PBE0, 6 runs (112 atoms): 439 to 732 s each on 16 vCPUs (Intel Xeon).", "melt and quench of the insulator on the channel with PET-MAD, 10 runs (293 atoms): 1,426 to 2,333 s each on 16 vCPUs (AMD EPYC).", "r²SCAN relaxation of the stack in the DFT code, 10 runs (383 atoms): 389 to 829 s each on 16 vCPUs (Intel Xeon)."]}